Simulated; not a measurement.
{"formula": "ZrC", "space_group": "Fm-3m", "property": "phonon-limited electrical resistivity", "method": {"name": "Harmonic phonons and their coupling to the electrons by linear response in r²SCAN, without spin–orbit coupling, and then the Boltzmann equation, whose result our own script scales to the converged plasma energy", "program": "dft", "known_error": "In our tests it gave 0.35 to 1.6 times the measured resistivities of 37 compounds, and typically 0.85 times."}, "notes": ["The mesh of phonons stands for a supercell 13 Å wide. The electrons' smearing of 0.4 eV, with which the phonons were calculated, can hide a weak charge-density wave.", "In our tests on 20 superconductors, λ in r²SCAN was typically 1.5 times the value inferred from experiment."], "caution": "Some of these results are doubtful; see the notes after them.", "structure": {"cell": {"a": 4.711}, "sites": [["Zr", "4a", 0, 0, 0], ["C", "4b", 0.5, 0.5, 0.5]], "relaxed_in": "r²SCAN", "starting_structure": "a measured one from the Crystallography Open Database"}, "values": {"resistivity_300K_microohm_cm": 18, "resistivity_rise_300K_percent_per_K": 0.5, "resistivity_77K_microohm_cm": 0.92, "resistivity_of_8nm_wire_along_best_of_three_axes_300K_microohm_cm": null, "current_weighted_mean_free_path_300K_nm": 21, "drude_lifetime_300K_fs": 26, "electronic_thermal_conductivity_by_wiedemann_franz_300K_W_per_m_K": 40, "plasma_energy_eV": 3.2, "root_mean_square_fermi_speed_1e6_m_per_s": 0.63, "states_of_both_spins_at_fermi_level_per_eV_per_atom": 0.13, "electron_phonon_coupling_lambda": 0.19, "transport_electron_phonon_coupling": 0.22, "phonon_energy_below_which_half_of_the_transport_coupling_lies_meV": 54}, "measured": ["Measured: resistivity 42 μΩ cm (298 K).", "Measured: resistivity 43 μΩ cm (before irradiation).", "Measured: resistivity 70 μΩ cm (298 K)."], "ground_state": {"method": "r²SCAN", "program": "dft", "energy_above_hull_meV_per_atom": 0, "magnetic_order": "none"}, "notes_on_the_results": {"notes": ["In μΩ cm, the resistivity is 1207 times the transport coupling, λ_tr, over the square of the plasma energy in eV, times 0.75 for how fully 300 K excites the phonons, and times 0.93 for the rest: the current favours the states that scatter least, and the bands change within kT of the Fermi level. The rise with temperature and the value at 77 K are by Ziman's formula, which at 77 K lay 10 to 80% above the full Boltzmann equation in our tests.", "A square wire 8 nm wide would have 47.8 μΩ cm, if its walls scatter every electron diffusely. That isn't converged, so it isn't among the values.", "The mean free path isn't scaled to the converged plasma energy, and its convergence with the mesh for the Fermi surface wasn't checked. With an eighth of the points on the mesh for the Fermi surface, the resistivity comes out 3% higher, and the wire's differs by 25%. The full mesh's density of states is within 3% of the converged one. The phonons' own mesh wasn't refined."]}, "run_times": {"this_property": ["r²SCAN single point (2 atoms, 7×7×7 k-mesh): 1 s on 4 vCPUs (AMD EPYC).", "r²SCAN relaxation, 2 runs (2 atoms): 3 s (20×20×20 k-mesh, 2 steps) and 6 s (15×15×15 k-mesh, 4 steps) on 4 vCPUs (AMD EPYC).", "r²SCAN DFPT electron–phonon coupling with its ground state, Boltzmann resistivity and Eliashberg equations (2 atoms, 12×12×12 k-mesh, 4×4×4 q-mesh, 30×30×30 fine k- and q-mesh): 4.2 min on 16 vCPUs (AMD EPYC).", "Together these used 67 vCPU-minutes."]}}